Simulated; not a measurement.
{"formula": "CdBe2Se3", "space_group": "Fdd2", "property": "piezoelectric response", "method": {"name": "r²SCAN, from the Berry phases and stresses of strained cells, the Born charges and the vibrations at Γ, at 0 K", "program": "dft", "known_error": "In our tests of r²SCAN on three crystals like wurtzite, d₃₃ was 2 to 20% from the measured one, and a soft crystal's coefficients, or those whose electrons' and atoms' parts largely cancel, can be much further off."}, "notes": ["The coefficients are the independent ones of one domain, in Voigt's notation, with x along a and y in the plane of a and b. e is for a held strain, and d for a free crystal. Both change sign in the inverted crystal.", "The remaining notes are on the crystal's structure and ground state.", "The gap in r²SCAN is typically 20 to 30% too narrow, by our tests."], "caution": "Some of these results are doubtful; see the notes after them.", "structure": {"cell": {"a": 7.817, "b": 23.376, "c": 10.769}, "sites": [["Cd", "16b", 0.0056, 0.172, 0], ["Be", "8a", 0, 0, 0.0007], ["Be", "8a", 0, 0, 0.4989], ["Be", "16b", 0.0016, 0.1649, 0.4972], ["Se", "16b", 0.0033, 0.2635, 0.1389], ["Se", "16b", 0.0268, 0.4243, 0.6218], ["Se", "16b", 0.0283, 0.082, 0.6102]], "relaxed_in": "r²SCAN", "starting_structure": "a calculated one from the Alexandria database"}, "values": {"largest_longitudinal_e_C_per_m2": 0.06, "largest_longitudinal_d_pC_per_N": 0.7, "largest_shear_d_pC_per_N": 1.4, "size_of_hydrostatic_d_pC_per_N": 0.0, "largest_longitudinal_g_mV_m_per_N": 8.3, "largest_thickness_coupling_k2_percent": 0.0, "largest_shear_thickness_coupling_k2_percent": 0.1, "largest_clamped_film_e31f_C_per_m2": 0.05, "largest_harvesting_figure_GPa": 0.04, "e_C_per_m2": {"e15": 0.06, "e24": 0.0, "e31": 0.02, "e32": -0.03, "e33": 0.01}, "d_pC_per_N": {"d15": 1.4, "d24": 0.0, "d31": 0.2, "d32": -0.4, "d33": 0.2}, "elastic_constants_GPa": {"C11": 120, "C12": 31.9, "C13": 51.7, "C22": 125, "C23": 51.2, "C33": 94.0, "C44": 45.5, "C55": 45.1, "C66": 25.4}}, "ground_state": {"method": "r²SCAN", "program": "dft", "energy_above_hull_meV_per_atom": 52, "magnetic_order": "none"}, "notes_on_the_results": {"notes": ["The longitudinal e is largest in size along (x, y, z) = (0.80, 0.00, 0.60), at +0.06 C/m². Of that, +0.74 comes from the electrons with the atoms held, and −0.68 from the atoms' shifts.", "A plate's most nearly longitudinal thickness vibration has a coupling k² of under 0.1%, however the plate is cut. A shear thickness vibration's k² is up to 0.1%, with the normal along a. Its motion is along (x, y, z) = (0.00, 0.00, 1.00), with an e of 0.06 C/m² in size and a stiffness at zero field of 45.1 GPa. The static permittivity along that normal is 9.3.", "In a film that its substrate holds in the plane, the transverse coefficient e₃₁,f, which is the charge on its faces for a stretch in the plane, is up to 0.05 C/m² in size, with the film's normal along (x, y, z) = (0.79, 0.00, 0.62). With that normal, e₃₁,f is −0.05 C/m² for a stretch along (x, y, z) = (−0.62, 0.00, 0.79), against −0.04 for one across that. Of the −0.05, −0.56 comes from the electrons with the atoms held, and +0.51 from the atoms' shifts. The harvesting figure e₃₁,f²/ε is under 0.1 GPa.", "In size, the largest longitudinal d is 0.7 pC/N, along (x, y, z) = (0.79, 0.00, 0.62). The largest voltage coefficient g of a plate with electrodes on its faces, which is d over the free crystal's permittivity, both along its normal, is 8.3 mV m/N, along (x, y, z) = (0.78, 0.00, 0.63). The largest shear coefficient of any cut is 1.4 pC/N in size, with the field along a, and the shear in a plane that contains the field. The hydrostatic coefficient, which is the polarisation that an equal pressure on all sides gives, is 0.0 pC/N in size. For a field along the polar axis, in whichever sense gives the larger result, the least of the three principal strain coefficients is −0.2 pC/N. That is no further from zero than its error of 0.8 pC/N, so its sign isn't settled.", "No total e here reaches 0.1 C/m², and two programs' values can differ by 0.02 C/m², so e and the figures that follow from it are rough."]}, "run_times": {"this_property": ["r²SCAN DFPT Γ-point phonons, permittivity and Born charges with their ground state (24 atoms, 32 k-points, further k-points of its own for the field's response): 3.4 min on 16 vCPUs (AMD EPYC).", "r²SCAN single point with Berry-phase polarisation (24 atoms, 4×4×4 k-mesh): 1.8 min on 4 vCPUs (Intel Xeon).", "r²SCAN single point with Berry-phase polarisation, 6 runs (24 atoms, 4×4×4 k-mesh): 29 to 45 s each on 16 vCPUs (Intel Xeon), summing to 3.6 min.", "Together these used 2.0 vCPU-hours."]}}